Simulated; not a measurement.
{"formula": "BiFeIrO6", "space_group": "P-31c", "property": "relaxed structure and formation energy", "method": {"name": "r²SCAN+U (U = 2.5 eV on Fe)", "program": "The DFT code, and the DFT code for spin–orbit coupling, in r²SCAN's locally collinear form", "known_error": "On oxides and halides with a U in our tests, it missed measured formation enthalpies by 0.03 eV per atom and volumes by 1% on average. Its competing phases and elements may have used one too. Put on one zero, their energies agreed within 0.13 meV per atom in nine of ten, but about one magnetic run in fifty ended in another state."}, "notes": ["A learned potential took the relaxation's first steps, and DFT finished it. No distortion of lower symmetry was looked for, except any that an order of spins or orbitals brings, so the crystal may be unstable against one.", "The hull is built from a list of measured and predicted phases of these elements, in the same method. Most of those were relaxed by a learned potential and then loosely by DFT, which in a few left the potential's cell as it was.", "The energies of the metals with a U, and of O₂, F₂ and Cl₂, each have a shift that is fitted to measured formation enthalpies.", "The states at the Fermi level are averaged over about 0.1 eV.", "The formation energy is relative to rhombohedral Bi, Fe's fitted energy, fcc Ir and O₂'s fitted energy.", "Our list of phases has no other structure of this formula, so none was compared.", "The magnetic orders were compared without spin–orbit coupling, which is strong on Ir, and can change which is lowest.", "r²SCAN+U can choose the wrong magnetic order, or give one to a crystal that really has none."], "caution": "Some of these results are doubtful; see the notes after them.", "structure": {"cell": {"a": 5.345, "c": 8.453}, "sites": [["Bi", "2c", "1/3", "2/3", 0.25], ["Fe", "2b", 0, 0, 0], ["Ir", "2d", "2/3", "1/3", 0.25], ["O", "12i", 0.0318, 0.3501, 0.6242]], "relaxed_in": "r²SCAN+U (U = 2.5 eV on Fe)", "before_relaxation": {"source": "a calculated one from the Alexandria database", "space_group": "P-31c", "cell": {"a": 5.417, "c": 8.545}, "sites": [["Bi", "2c", "1/3", "2/3", 0.25], ["Fe", "2b", 0, 0, 0], ["Ir", "2d", "2/3", "1/3", 0.25], ["O", "12i", 0.0367, 0.3526, 0.6228]]}}, "values": {"formation_energy_eV_per_atom": -1.111, "energy_above_hull_meV_per_atom": 122, "band_gap_eV": 0.0, "states_at_fermi_level_per_eV_per_atom": 0.25, "unenhanced_sommerfeld_coefficient_mJ_per_K2_per_mol_of_atoms": 0.6, "density_g_per_cm3": 8.78, "volume_Å3_per_atom": 11.62, "magnetic_order": "ferrimagnetic", "kind_of_order_is_decided_in_this_method": false, "net_moment_μB_per_formula_unit": 1.0, "formation_energy_with_spin_orbit_eV_per_atom": -1.067, "band_gap_with_spin_orbit_eV": 0.0, "states_at_fermi_level_with_spin_orbit_per_eV_per_atom": 0.36, "dimensions_of_bonding": 3, "is_polar": false, "nearest_neighbours_Å": {"Ir–O": 1.97, "Fe–O": 2.08, "Bi–O": 2.18}, "neighbours": {"Bi": "6 O at 2.18 Å [BiO₆ octahedron, angles 79 to 98°]", "Fe": "6 O at 2.08 Å [FeO₆ octahedron, angles 83 to 97°]", "Ir": "6 O at 1.97 Å [IrO₆ octahedron, angles 84 to 94°]", "O": "1 Ir at 1.97 Å, 1 Fe at 2.08 Å and 1 Bi at 2.18 Å"}, "shortest_distances_of_other_pairs_Å": {"Bi–Ir": 3.09, "Bi–Fe": 3.74, "Fe–Ir": 3.74}, "lowest_mixture_of_other_formulas": [{"formula": "FeIr2O6", "space_group": "P4_2/mnm", "share_of_atoms": 0.5, "formation_energy_eV_per_atom": -1.194, "structure_is_from": "our own calculations"}, {"formula": "BiO2", "space_group": "C2/c", "share_of_atoms": 0.333, "formation_energy_eV_per_atom": -1.199, "structure_is_from": "the Materials Project"}, {"formula": "Fe2O3", "space_group": "R-3c", "share_of_atoms": 0.139, "formation_energy_eV_per_atom": -1.703, "structure_is_from": "the Materials Project"}, {"formula": "O2", "share_of_atoms": 0.028}], "energy_above_that_mixture_meV_per_atom": 122}, "notes_on_the_results": {"notes": ["The values with spin–orbit coupling rest on a further run, with no atom moved and the spins started along c. All the others leave it out. In our tests on four compounds of Pb, formation energies lay 0.12 eV per atom below measured enthalpies on average without the coupling, and 0.03 below with it. The states vary steeply with energy near the Fermi level, so their average can be far from the density at that level itself.", "Through its 6 O, Bi shares edges with 3 Ir, and corners with 6 Fe. Through its 6 O, Fe shares corners with 6 Bi and 6 Ir. Through its 6 O, Ir shares edges with 3 Bi, and corners with 6 Fe.", "The magnetic order is undecided, since the lowest states are too close to rank with confidence.", "The Ir ions lie on a symmetry axis and, by a rough count from the net moment, may have their d level partly filled. Uniform strains that split it led to no clearly lower state, but no run started from a Jahn–Teller distortion that alternates from ion to ion. So r²SCAN+U could have missed a gap that needs such a distortion, or an order of the orbitals or charges.", "Occupations of the d shells' natural orbitals, out of 1 for each spin, with U = 2.5 eV on Fe: Fe, majority 1.00 × 3, 0.99 × 2 and minority 0.23 × 2, 0.13, 0.09 × 2.", "The electrons with a U may settle in several states, and this is the lowest that a search found in this cell.", "It has no gap, as the valence and conduction bands overlap, by at least 0.38 eV.", "With spin–orbit coupling it has no gap, as the valence and conduction bands, of both spins together, overlap by at least 0.30 eV. Without it there is none, as they overlap by at least 0.38 eV. The two overlaps come from different k-points, so a change in them needn't all be the coupling's.", "The crystal comes out as a metal with its U, which suits insulators: a U favours moments, and an order of charges or orbitals that would open a gap can be missed.", "That build's U acts on slightly different orbitals, and its runs started from the ground state's moments, but not from its filling of the orbitals. Of the runs with and without the coupling, the DFT code warned, as it usually does for a metal with a U, that a state with another order of spins, orbitals or charges may be lower and have a gap.", "With spin–orbit coupling, Ir's spin density can point many ways within each atom, and r²SCAN has no unique form for that. The run with it takes the locally collinear form, which follows the spin's direction at each point. The gap and Ir's spin can depend strongly on that choice, and on the code. The projected form, which is the DFT code's default and takes only the spin along one axis, tends to give narrower gaps, and the multicollinear form wider ones. None is known to be the most accurate. We haven't tested this form's energies or densities of states against another code."]}, "run_times": {"relaxation_and_ground_state": ["The learned potential PET-OMat, first guess at the structure, which DFT may not use (18 atoms): 8 s on 4 vCPUs (AMD EPYC).", "r²SCAN+U single point, 9 runs (18 atoms): from 9 s (48 k-points, spin-polarised) to 32 s (144 k-points, spin-polarised, light settings) on 4 vCPUs (AMD EPYC), summing to 2.4 min.", "r²SCAN+U single point, 18 runs (spin-polarised): from 10 s (18 atoms, 192 k-points, light settings) to 72 s (72 atoms, 48 k-points, light settings) on 16 vCPUs (AMD EPYC), summing to 6.8 min.", "r²SCAN+U search for the lowest filling of the orbitals, 2 runs (18 atoms, 18 k-points, spin-polarised, light settings): 11 to 32 s each on 4 vCPUs (AMD EPYC).", "r²SCAN+U relaxation (18 atoms, 245 k-points, spin-polarised, 7 steps): 29 s on 16 vCPUs (AMD EPYC).", "r²SCAN+U single point with band energies, 4 runs (18 atoms, 486 k-points, spin-polarised): from 24 s (bands at 31 k-points) to 66 s (bands at 202 k-points) on 16 vCPUs (AMD EPYC), summing to 2.5 min.", "r²SCAN+U single point with band energies (18 atoms, 144 k-points, bands at 17 k-points, with the density of states on a finer mesh, spin-polarised): 7.5 min on 4 vCPUs (Intel Xeon).", "r²SCAN+U+SOC single point with band energies (18 atoms, 144 k-points, bands at 17 k-points, with a search for the band edges over many further k-points, with the density of states on a finer mesh): 78 min on 4 vCPUs (Intel Xeon).", "Together these used 8.5 vCPU-hours."]}}